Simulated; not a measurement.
{"title": "Electromigration barriers: the Cu vacancy on CuAl(100)", "crystal": {"formula": "CuAl", "structure": "space group C2/m", "space group": "C2/m (12)", "r²SCAN conventional cell's edges in Å, and its angles": [11.975, 4.066, 6.854, 90.0, 124.883, 90.0]}, "face": "An ideal cut, bare and relaxed, with no search for a reconstruction or segregation. It has Al and Cu outermost. Of this plane's 6 ideal cuts it's the lowest in r²SCAN, at the exact composition. Those cuts are all between whole layers. A face with only part of its top layer wasn't among them, and can be lower.", "method": "Plane-wave PAW DFT, in a periodic slab of 76 atoms, 8.2 Å thick, with its lowest layers held, about 15 Å of vacuum and a dipole correction, at the perfect crystal's lattice at 0 K, with no spin–orbit coupling or zero-point energy. The learned potential PET-MAD proposed the starting structures, and gives none of the values. Structures and vibrations are r²SCAN's, without spin, with 0.25 eV of Gaussian smearing and k-points about 0.23 Å⁻¹ apart. Energies are single points on an interpolated mesh that is twice as fine, extrapolated from 0.15 eV of smearing to none, each with a search for lower electronic and magnetic states at 0.30 Å⁻¹. PBEsol and RPBE take those structures, scaled to their own volumes of the crystal. The smooth cutoff's middle is 450 eV in r²SCAN and 360 eV in the others.", "lab_check": "This method missed its lab check. The main method differed from 11 measured barriers of a metal's own adatom, on faces of Al, Cu, Ir, Rh and W, by 22% on average (9 too high), and gave no value for 1 more. Our limit for passing is 20%. Vacancies, formation energies and compounds' faces are unchecked.", "our_tests": "In r²SCAN, on pure metals, larger slabs moved 47 defects' easiest barriers on average by 5% of their mean size (0.29 eV at most, and 8 by over 10%), their formation energies by 10% (0.22 eV, and 22), and 39 activation energies by 4% (0.28 eV, and 7). Denser k-points moved barriers and activation energies by under 1% on average, and δD's prefactor by up to twofold. Compounds' faces weren't tested so. A search can miss a lower form or route. ", "about": "As this defect travels it carries 1 Cu atom the other way. A migration barrier is the highest saddle of the lowest route found on which the defect advances without end, over the lowest form that has the same atoms, which needn't lie on that route. How much it carries depends on its number too, so the activation energy adds its formation energy, with atoms taken from or given to the bulk. That is an effective energy at 300 °C, with the chemical potentials that the bulk's single defects set at the exact composition. δD is its number per area in equilibrium, with its vibrations' entropy, times its diffusion coefficient and an atom's volume, on a terrace with no steps or thermal expansion. Neither δD nor the activation energy is given where it forms for under 0.15 eV in this slab, since a face with so cheap a defect wouldn't stay as it was cut. Rates are from classical harmonic transition-state theory, with the forms in equilibrium with each other, and are poor for barriers under about 0.15 eV. All methods use r²SCAN's vibrations of all the free atoms, in which any mode under 0.7 THz counts as that, but for a saddle's unstable one. Diffusion is that of a walk on the listed hops. A hop with no prefactor of its own takes that of r²SCAN's limiting one, and a form with no vibrations of its own takes the entropy of r²SCAN's lowest. The walk's count of parallel paths can be threefold off. The temperatures stand for a working chip, an accelerated test and the hottest step in making its wiring, at zero pressure. The current's force isn't calculated here. Lengths are in Å, volumes in Å³, charges in e and moments in μB. Bader charges are rough, and are left out where the program found their basins unstable.", "search": {"about": "The potential tried hops of near atoms of either element into an empty site, and of two in a chain where one alone fell back. The defect had to stay within about 5 Å across, with at most three further misplaced atoms or empty sites, and no deeper than 1.6 Å. It sought no saddle over 7 eV. r²SCAN screened the likely hops by single points, and refined the lowest routes by climbing-image elastic bands.", "on the potential": {"forms": 22, "elastic bands": 111}, "in r²SCAN": {"single points": 43, "relaxations": 4, "elastic bands": 4}}, "effective formation energy of its lowest form, eV": {"r²SCAN": -0.06, "RPBE": 0.0}, "supercell": [[8.1312, -6.8543, 0.0], [8.1312, 6.8543, 0.0], [0.0, 0.0, 24.0]], "top layers of the clean face, in r²SCAN": {"Al": {"mean Bader charge": 1.27}, "Cu": {"mean Bader charge": -1.44}}, "forms, with energies over each method's lowest": [{"form": 1, "energy, eV": {"r²SCAN": 0.0, "PBEsol": 0.0, "RPBE": 0.0}, "in r²SCAN": {"parts": [{"part": "Cu vacancy", "site's depth under the top": 0.0, "neighbours": {"Al": "1 at 2.11, 2 at 2.32, 2 at 2.39", "Cu": "1 at 2.61, 1 at 2.82"}, "neighbours in the perfect cell": {"Al": "1 at 2.44, 4 at 2.45", "Cu": "1 at 2.51, 1 at 2.71"}, "neighbours' mean Bader charges": {"Al": 1.04, "Cu": -1.75}}], "structure": {"elements, in order": "Al12Cu16Al24Cu23", "positions": [[10.164, -1.3276, 7.5025], [8.1312, -4.2325, 7.8293], [8.1312, -6.8514, 9.0332], [14.2296, -1.3276, 7.5025], [4.0656, 2.6218, 7.8293], [4.0656, 0.0029, 9.0332], [2.0328, -1.3276, 7.5025], [8.1312, 2.6218, 7.8293], [8.1312, 0.0029, 9.0332], [6.0984, -1.3276, 7.5025], [12.1968, 2.6218, 7.8293], [12.1968, 0.0029, 9.0332], [10.164, -3.5441, 6.5], [8.1312, -6.7288, 6.6546], [2.0328, 1.1224, 7.9648], [10.164, -3.4243, 9.0332], [6.0984, 3.3102, 6.5], [4.0656, 0.1255, 6.6546], [6.0984, 1.1224, 7.9648], [6.0984, 3.43, 9.0332], [10.164, 3.3102, 6.5], [8.1312, 0.1255, 6.6546], [10.164, 1.1224, 7.9648], [10.164, 3.43, 9.0332], [6.0984, -3.5441, 6.5], [12.1968, 0.1255, 6.6546], [14.2296, 1.1224, 7.9648], [6.0984, -3.4243, 9.0332], [8.1311, -2.6244, 10.2506], [1.9789, 1.3687, 10.5528], [8.1315, -4.7055, 12.6279], [10.1787, -0.8142, 12.7225], [10.0729, -3.1303, 14.153], [1.9176, 1.1395, 14.6229], [12.1934, -2.5938, 10.2596], [6.0872, 1.3483, 10.5348], [4.0521, 2.1615, 12.2923], [14.2338, -0.8627, 12.694], [6.0747, 3.7112, 14.1828], [6.0642, 1.0981, 14.7181], [8.1312, 4.2663, 10.2556], [10.175, 1.3481, 10.535], [8.1309, 2.1385, 12.2914], [2.0288, -0.8627, 12.694], [10.1875, 3.7112, 14.1828], [10.1986, 1.0983, 14.7188], [4.0688, -2.5938, 10.2594], [14.2836, 1.3683, 10.5532], [12.2096, 2.1615, 12.2925], [6.084, -0.8145, 12.7219], [6.1903, -3.1305, 14.1533], [14.3448, 1.1395, 14.624], [10.1574, -1.1095, 10.0813], [8.1313, -0.1334, 11.3998], [10.152, -3.2736, 11.633], [8.1312, -2.2457, 12.9106], [8.1314, -6.8844, 13.8895], [14.2308, -1.0948, 10.0754], [12.2067, -0.141, 11.4011], [6.0949, 3.5752, 11.616], [12.1817, -2.3071, 13.0135], [4.0282, 0.1045, 13.8719], [3.9846, 2.461, 14.7169], [2.0315, -1.0947, 10.0754], [8.1314, 6.7535, 11.4129], [10.1675, 3.5752, 11.6161], [8.1313, 4.4989, 12.9873], [8.1313, 0.08, 13.8983], [8.1313, 2.438, 14.7104], [6.105, -1.1094, 10.0814], [4.0556, -0.1411, 11.4009], [6.1096, -3.2738, 11.6328], [4.081, -2.3071, 13.0143], [12.2347, 0.1046, 13.8722], [12.2784, 2.4618, 14.7173]]}}}, {"form": 2, "energy, eV": {"r²SCAN": 0.5, "PBEsol": 0.54, "RPBE": 0.45}, "in r²SCAN": {"parts": [{"part": "Cu vacancy", "site's depth under the top": 0.0}, {"part": "Al on Cu's site", "site's depth under the top": 0.0}, {"part": "Cu on Al's site", "site's depth under the top": 0.6}], "the parts' distances from each other, from an antisite's lattice site": [4.07, 2.46, 2.46]}}, {"form": 3, "energy, eV": {"r²SCAN": 0.51, "PBEsol": 0.49, "RPBE": 0.36}, "in r²SCAN": {"parts": [{"part": "Cu vacancy", "site's depth under the top": 0.8}]}}, {"form": 4, "energy, eV": {"r²SCAN": 0.94, "PBEsol": 1.0, "RPBE": 0.85}, "in r²SCAN": {"parts": [{"part": "Al vacancy", "site's depth under the top": 0.0}, {"part": "Al on Cu's site", "site's depth under the top": 0.0}, {"part": "Al on Cu's site", "site's depth under the top": 0.0}, {"part": "Cu on Al's site", "site's depth under the top": 0.6}], "the parts' distances from each other, from an antisite's lattice site": [2.45, 2.45, 2.69, 4.07, 2.46, 2.46]}}], "hops, with energies likewise": [{"hop": 1, "from form": 2, "to form": 4, "moves": ["Al goes 1.81 Å, from Al's site to Cu's site"], "saddle, eV": {"r²SCAN": 0.96, "PBEsol": 0.98, "RPBE": 0.86}, "r²SCAN Vineyard prefactor from form 1, THz": 50.0}, {"hop": 2, "from form": 1, "to form": 2, "moves": ["Al goes 2.26 Å, from Al's site to Cu's site", "Cu goes 2.24 Å, from Cu's site to Al's site"], "saddle, eV": {"r²SCAN": 0.99, "PBEsol": 0.93, "RPBE": 0.82}, "r²SCAN Vineyard prefactor from form 1, THz": 93.0}, {"hop": 3, "from form": 1, "to form": 3, "moves": ["Cu goes 2.82 Å, from Cu's site to Cu's site"], "saddle, eV": {"r²SCAN": 1.26, "PBEsol": 1.25, "RPBE": 1.06}}, {"hop": 4, "from form": 3, "to form": 1, "moves": ["Cu goes 4.55 Å, from Cu's site to Cu's site"], "saddle, eV": {"r²SCAN": 1.86, "PBEsol": 1.79, "RPBE": 1.42}, "r²SCAN Vineyard prefactor from form 1, THz": 88.0}], "directions": {"along [0-10]": {"the hops in one period of r²SCAN's route, each in some orientation and sense": [2, 1, 1, 2], "limiting hop": {"r²SCAN": 2, "PBEsol": 1, "RPBE": 1}, "migration barrier, eV": {"r²SCAN": 0.99, "PBEsol": 0.98, "RPBE": 0.86, "spread": "0.13 eV, or 14% of their mean size"}, "rates": {"r²SCAN unstable mode, i THz": 2.1, "r²SCAN Vineyard prefactor from form 1, in the fixed cell, THz": 93.0, "modes too soft to be harmonic, which count as 0.7 THz, with a slightly unstable one negative": [0.7], "prefactor in a method with another limiting hop or lowest form, from r²SCAN's vibrations of those, as used, THz": {"PBEsol": 50.0, "RPBE": 50.0}, "log10 of the passages over one such saddle each way, per second, over the number of defects in the lowest form": {"100 °C": {"r²SCAN": 0.5, "PBEsol": 0.4, "RPBE": 2.0, "spread": 1.6}, "300 °C": {"r²SCAN": 5.2, "PBEsol": 5.0, "RPBE": 6.1, "spread": 1.1}, "400 °C": {"r²SCAN": 6.5, "PBEsol": 6.3, "RPBE": 7.2, "spread": 0.9}}}, "log10 of the defect's own diffusion coefficient at 300 °C, in cm²/s": {"r²SCAN": -10.1, "PBEsol": -10.1, "RPBE": -9.1}, "limiting saddle, in r²SCAN": {"moving atoms": [{"element": "Al", "off the straight line": 0.42, "neighbours": {"Cu": "1 at 2.40, 1 at 2.44", "Al": "1 at 2.61, 1 at 2.75, 1 at 2.76"}, "Bader charge": 0.75}, {"element": "Cu", "off the straight line": 0.45, "neighbours": {"Cu": "1 at 2.34, 1 at 2.79", "Al": "1 at 2.42, 1 at 2.44, 1 at 2.55, 1 at 2.85"}, "Bader charge": -0.96}], "structure": {"elements, in order": "Al12Cu16Al24Cu23", "positions": [[10.164, -1.3276, 7.5025], [8.1312, -4.2325, 7.8293], [8.1312, -6.8514, 9.0332], [14.2296, -1.3276, 7.5025], [4.0656, 2.6218, 7.8293], [4.0656, 0.0029, 9.0332], [2.0328, -1.3276, 7.5025], [8.1312, 2.6218, 7.8293], [8.1312, 0.0029, 9.0332], [6.0984, -1.3276, 7.5025], [12.1968, 2.6218, 7.8293], [12.1968, 0.0029, 9.0332], [10.164, -3.5441, 6.5], [8.1312, -6.7288, 6.6546], [2.0328, 1.1224, 7.9648], [10.164, -3.4243, 9.0332], [6.0984, 3.3102, 6.5], [4.0656, 0.1255, 6.6546], [6.0984, 1.1224, 7.9648], [6.0984, 3.43, 9.0332], [10.164, 3.3102, 6.5], [8.1312, 0.1255, 6.6546], [10.164, 1.1224, 7.9648], [10.164, 3.43, 9.0332], [6.0984, -3.5441, 6.5], [12.1968, 0.1255, 6.6546], [14.2296, 1.1224, 7.9648], [6.0984, -3.4243, 9.0332], [8.1488, -2.6304, 10.2381], [2.0535, 1.3917, 10.58], [8.0432, -4.7008, 12.3661], [10.1703, -0.9371, 12.8637], [8.8174, -3.4362, 14.6996], [2.136, 1.2526, 14.4908], [12.1801, -2.6516, 10.2508], [6.0693, 1.367, 10.5324], [4.1547, 2.1632, 12.5182], [14.2891, -0.7589, 12.7112], [5.9335, 3.7811, 14.1865], [5.9875, 1.1892, 14.625], [8.1336, 4.2731, 10.2466], [10.1604, 1.3378, 10.5436], [8.1404, 2.1774, 12.2795], [2.031, -0.8549, 12.6982], [10.1551, 3.7278, 14.1826], [10.1543, 1.1244, 14.6838], [4.0608, -2.577, 10.2415], [14.2347, 1.3532, 10.5208], [12.173, 2.1611, 12.2843], [6.0625, -0.7717, 12.6634], [6.1512, -3.0526, 14.1703], [14.335, 1.2046, 14.6328], [10.1701, -1.1383, 10.1338], [8.1522, -0.1075, 11.3984], [10.1575, -3.3366, 11.8685], [8.0543, -2.2044, 12.7823], [8.1966, -6.6928, 13.8543], [14.2129, -1.1075, 10.0851], [12.1883, -0.0908, 11.3962], [6.1351, 3.5801, 11.6171], [12.2941, -2.1643, 12.743], [4.0668, 0.012, 13.876], [3.1114, 3.4646, 14.4428], [2.0349, -1.0756, 10.0695], [8.1503, 6.7174, 11.3885], [10.1576, 3.594, 11.606], [8.1075, 4.5582, 13.039], [8.0999, 0.1219, 13.8743], [8.045, 2.5036, 14.6944], [6.1091, -1.0971, 10.0742], [4.0463, -0.1008, 11.3978], [6.0674, -3.2779, 11.6087], [4.0649, -2.3211, 12.9859], [12.2267, 0.0993, 13.8975], [12.2452, 2.4772, 14.7]]}}}, "across [0-10]": {"the hops in one period of r²SCAN's route, each in some orientation and sense": [4, 3], "limiting hop": {"r²SCAN": 4, "PBEsol": 4, "RPBE": 4}, "migration barrier, eV": {"r²SCAN": 1.86, "PBEsol": 1.79, "RPBE": 1.42, "spread": "0.44 eV, or 26% of their mean size"}, "rates": {"r²SCAN unstable mode, i THz": 2.0, "r²SCAN Vineyard prefactor from form 1, in the fixed cell, THz": 88.0, "log10 of the passages over one such saddle each way, per second, over the number of defects in the lowest form": {"100 °C": {"r²SCAN": -11.1, "PBEsol": -10.3, "RPBE": -5.2, "spread": 5.9}, "300 °C": {"r²SCAN": -2.4, "PBEsol": -1.8, "RPBE": 1.5, "spread": 3.9}, "400 °C": {"r²SCAN": 0.0, "PBEsol": 0.5, "RPBE": 3.3, "spread": 3.3}}}, "log10 of the defect's own diffusion coefficient at 300 °C, in cm²/s": {"r²SCAN": -16.7, "PBEsol": -16.1, "RPBE": -12.9}, "limiting saddle, in r²SCAN": {"moving atoms": [{"element": "Cu", "off the straight line": 0.83, "neighbours": {"Al": "2 at 2.38", "Cu": "1 at 2.42"}, "Bader charge": -0.68}], "structure": {"elements, in order": "Al12Cu16Al24Cu23", "positions": [[10.164, -1.3276, 7.5025], [8.1312, -4.2325, 7.8293], [8.1312, -6.8514, 9.0332], [14.2296, -1.3276, 7.5025], [4.0656, 2.6218, 7.8293], [4.0656, 0.0029, 9.0332], [2.0328, -1.3276, 7.5025], [8.1312, 2.6218, 7.8293], [8.1312, 0.0029, 9.0332], [6.0984, -1.3276, 7.5025], [12.1968, 2.6218, 7.8293], [12.1968, 0.0029, 9.0332], [10.164, -3.5441, 6.5], [8.1312, -6.7288, 6.6546], [2.0328, 1.1224, 7.9648], [10.164, -3.4243, 9.0332], [6.0984, 3.3102, 6.5], [4.0656, 0.1255, 6.6546], [6.0984, 1.1224, 7.9648], [6.0984, 3.43, 9.0332], [10.164, 3.3102, 6.5], [8.1312, 0.1255, 6.6546], [10.164, 1.1224, 7.9648], [10.164, 3.43, 9.0332], [6.0984, -3.5441, 6.5], [12.1968, 0.1255, 6.6546], [14.2296, 1.1224, 7.9648], [6.0984, -3.4243, 9.0332], [8.1312, -2.5994, 10.2695], [2.0144, 1.3492, 10.551], [8.1312, -4.7443, 12.3838], [10.1642, -0.8213, 12.6858], [10.1985, -3.0667, 14.2], [1.8977, 1.1371, 14.5617], [12.2002, -2.5931, 10.259], [6.1436, 1.3659, 10.5512], [4.0551, 2.1644, 12.3002], [14.2512, -0.7986, 12.6694], [6.0331, 3.8008, 14.1855], [6.1497, 1.1762, 14.5811], [8.1312, 4.2303, 10.2501], [10.1187, 1.3659, 10.5512], [8.1312, 2.1572, 12.5986], [2.0112, -0.7986, 12.6694], [10.2292, 3.8008, 14.1856], [10.1127, 1.1762, 14.5812], [4.0621, -2.5931, 10.259], [14.248, 1.3492, 10.551], [12.2073, 2.1643, 12.3002], [6.0981, -0.8213, 12.6858], [6.0638, -3.0667, 14.2], [14.3646, 1.1371, 14.5616], [10.1633, -1.0942, 10.068], [8.1312, -0.1056, 11.4059], [10.1537, -3.2779, 11.6283], [8.1312, -2.3073, 12.9842], [8.1312, -4.2495, 14.7487], [14.2344, -1.1063, 10.0654], [12.1821, -0.122, 11.3873], [6.1051, 3.5635, 11.6596], [12.1819, -2.2741, 12.9338], [4.0076, 0.1009, 13.8714], [4.0599, 2.4399, 14.7212], [2.028, -1.1062, 10.0654], [8.1312, 6.7285, 11.4127], [10.1573, 3.5635, 11.6596], [8.1312, 4.6166, 12.8416], [8.1312, 0.0429, 13.883], [8.1311, 4.2353, 15.2266], [6.099, -1.0942, 10.068], [4.0803, -0.1219, 11.3874], [6.1086, -3.2779, 11.6283], [4.0804, -2.2742, 12.9337], [12.2547, 0.1009, 13.8714], [12.2024, 2.44, 14.7212]]}}}}, "for reference, copper's vacancy on (111), calculated alike": {"migration barrier, eV": {"r²SCAN": 0.74, "PBEsol": 0.75, "RPBE": 0.63}, "activation energy, with its formation, eV": {"r²SCAN": 1.61, "PBEsol": 1.68, "RPBE": 1.35}}, "doubts": ["In r²SCAN the Cu vacancy on (100) forms for under 0.15 eV, so in equilibrium this face wouldn't stay as it was cut."], "run_times": ["r²SCAN relaxation of the crystal, and its stresses in each functional, in the DFT code (10 atoms): 344 s on 16 vCPUs (AMD EPYC).", "r²SCAN relaxation of the clean face in the DFT code (19 atoms): 13 s on 16 vCPUs (AMD EPYC).", "r²SCAN relaxation, 5 runs (75 to 76 atoms): 64 to 115 s each on 16 vCPUs (AMD EPYC, AMD EPYC 9755, Intel Xeon 6975P-C, Intel Xeon Platinum 8259CL).", "r²SCAN single point, with a search for lower electronic states, in the DFT code (76 atoms): 336 s on 16 vCPUs (Intel Xeon 6975P-C).", "PBEsol single point, with a search for lower electronic states, in the DFT code (76 atoms): 94 s on 16 vCPUs (AMD EPYC).", "RPBE single point, with a search for lower electronic states, in the DFT code (76 atoms): 157 s on 16 vCPUs (Intel Xeon).", "r²SCAN vibrations in the DFT code (76 atoms): 2,433 s on 16 vCPUs (Intel Xeon).", "search for forms and paths on a learned potential (75 atoms): 1,580 s on 16 vCPUs (AMD EPYC).", "r²SCAN single points on proposed structures in the DFT code, 8 runs (75 atoms): 8 to 26 s each on one H100.", "r²SCAN climbing-image elastic band in the DFT code, 4 runs (75 atoms): 403 to 999 s each on 16 vCPUs (AMD EPYC, AMD EPYC 9755, Intel Xeon).", "r²SCAN single point, with a search for lower electronic states, in the DFT code, 8 runs (75 atoms): 19 to 26 s each on one H100.", "PBEsol single point, with a search for lower electronic states, in the DFT code, 8 runs (75 atoms): 13 to 32 s each on one H100.", "RPBE single point, with a search for lower electronic states, in the DFT code, 8 runs (75 atoms): 15 to 19 s each on one H100.", "r²SCAN vibrations, for some of the atoms, in the DFT code, 10 runs (75 atoms): 102 to 174 s each on one H100."]}